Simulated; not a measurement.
{"formula": "AgZn2AlTe4", "space_group": "I-42m", "property": "relaxed structure and formation energy", "method": {"name": "r²SCAN+rVV10", "program": "dft", "known_error": "On compounds with a large volume per atom in our tests, it missed measured formation enthalpies by 0.06 eV per atom and volumes by 1.7% on average. Its competing phases and elements may have used any of our builds. Put on one zero, their energies agreed within 0.13 meV per atom in nine of ten, but about one magnetic run in fifty ended in another state."}, "notes": ["A learned potential took the relaxation's first steps, and DFT finished it. No distortion of lower symmetry was looked for, except any that an order of spins or orbitals brings, so the crystal may be unstable against one.", "The values with spin–orbit coupling rest on a further run, with no atom moved. All the others leave it out.", "The hull is built from a list of measured and predicted phases of these elements, in the same method. Most of those were relaxed by a learned potential and then loosely by DFT, which in a few left the potential's cell as it was.", "In our tests the cohesive energies of 22 transition metals missed by 0.4 eV per atom on average, and a compound carries its elements' errors in proportion.", "The formation energy is relative to fcc Ag, hcp Zn, fcc Al and trigonal Te.", "Our list of phases has no other structure of this formula, so none was compared.", "r²SCAN+rVV10 puts Cu's and Ag's filled d levels too high, so such a compound's gap is typically 0.6 to 1.1 eV too narrow, and can close.", "With spin–orbit coupling a gap in r²SCAN+rVV10 is usually too narrow, so it needn't be nearer the real one than the gap without."], "values": {"formation_energy_eV_per_atom": -0.461, "energy_above_hull_meV_per_atom": 5, "cohesive_energy_eV_per_atom": 3.0, "band_gap_eV": 1.62, "gap_is_direct": true, "least_direct_gap_eV": 1.62, "density_g_per_cm3": 5.52, "volume_Å3_per_atom": 29.16, "magnetic_order": "none", "formation_energy_with_spin_orbit_eV_per_atom": -0.451, "band_gap_with_spin_orbit_eV": 1.4, "least_direct_gap_with_spin_orbit_eV": 1.4, "dimensions_of_bonding": 3, "is_polar": false, "nearest_neighbours_Å": {"Al–Te": 2.62, "Zn–Te": 2.65, "Ag–Te": 2.76}, "neighbours": {"Ag": "4 Te at 2.76 Å [AgTe₄ tetrahedron]", "Zn": "4 Te at 2.65 Å [ZnTe₄ tetrahedron]", "Al": "4 Te at 2.62 Å [AlTe₄ tetrahedron]", "Te": "1 Al at 2.62 Å, 2 Zn at 2.65 Å and 1 Ag at 2.76 Å"}, "lowest_mixture_of_other_formulas": [{"formula": "ZnTe", "space_group": "F-43m", "share_of_atoms": 0.5, "formation_energy_eV_per_atom": -0.534, "structure_is_from": "the Materials Project"}, {"formula": "AgAlTe2", "space_group": "I-42d", "share_of_atoms": 0.5, "formation_energy_eV_per_atom": -0.398, "structure_is_from": "the Materials Project"}], "energy_above_that_mixture_meV_per_atom": 5}, "structure": {"cell": {"a": 6.202, "c": 12.129}, "sites": [["Ag", "2a", 0, 0, 0], ["Zn", "4d", 0, 0.5, 0.25], ["Al", "2b", 0, 0, 0.5], ["Te", "8i", 0.2406, 0.2406, 0.3719]], "relaxed_in": "r²SCAN+rVV10", "before_relaxation": {"source": "a calculated one, made by putting other elements into a structure from the Materials Project or the Crystallography Open Database and relaxing it with the learned potential PET-OMat", "space_group": "I-42m", "cell": {"a": 6.265, "c": 12.4}, "sites": [["Ag", "2a", 0, 0, 0], ["Zn", "4d", 0, 0.5, 0.25], ["Al", "2b", 0, 0, 0.5], ["Te", "8i", 0.2404, 0.2404, 0.3725]]}}, "notes_on_the_results": {"notes": ["Through its 4 Te, Ag shares corners with 8 Zn and 4 Al. Through its 4 Te, Zn shares corners with 4 Ag, 4 Zn (Zn–Te–Zn 112°) and 4 Al. Through its 4 Te, Al shares corners with 4 Ag and 8 Zn.", "No moments survive from a start with parallel spins.", "The band gap is direct, at Γ."]}, "run_times": {"relaxation_and_ground_state": ["r²SCAN+rVV10 single point, 3 runs (8 atoms): from 4 s (32 k-points) to 14 s (200 k-points) on 4 vCPUs, summing to 24 s.", "r²SCAN+rVV10 relaxation (8 atoms, 36 k-points, 5 steps): 11 s on 4 vCPUs (Intel Xeon 6975P-C).", "r²SCAN+rVV10 single point with band energies, 2 runs (8 atoms, 36 k-points): 11 s (bands at 49 k-points) and 35 s (bands at 13 k-points) on 4 vCPUs.", "r²SCAN+rVV10+SOC single point with band energies, 2 runs (8 atoms, 32 k-points): 27 s (bands at 9 k-points) and 31 s (with a search for the band edges over many further k-points) on 4 vCPUs (Intel Xeon 6975P-C).", "Together these used 9.3 vCPU-minutes."]}}